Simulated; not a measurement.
{"formula": "Sc3Ag2", "space_group": "I4/mmm", "property": "magnetic ground state among collinear orders", "method": {"name": "r²SCAN", "program": "dft", "known_error": "On metals with no moment on V to Ni or in an f shell in our tests, it told rightly whether a magnet has a net moment or is an antiferromagnet in 4 of 7, gave moments to 7 of 18 that have no magnetic order, and made weak magnets' moments several times too large. Its competing phases and elements may have used any of our builds. Put on one zero, their energies agreed within 0.13 meV per atom in nine of ten, but about one magnetic run in fifty ended in another state."}, "notes": ["The moments are spins alone, and a site's is that within a sphere whose radius is about 0.4 of its atom's shortest bond.", "A label such as Sc2 counts that element's sites, in the structure's order.", "r²SCAN can give a metal moments that are too large, or that the real one lacks, and can choose the wrong order."], "caution": "Some of these results are doubtful; see the notes after them.", "structure": {"cell": {"a": 3.388, "c": 18.264}, "sites": [["Sc", "2a", 0, 0, 0], ["Sc", "4e", 0, 0, 0.1898], ["Ag", "4e", 0, 0, 0.4032]], "relaxed_in": "r²SCAN", "starting_structure": "a calculated one from the Alexandria database"}, "values": {"magnetic_order": "antiferromagnetic", "kind_of_order_is_decided_in_this_method": true, "net_moment_μB_per_formula_unit": 0.0, "site_moments_μB": {"Sc2": [0.37, -0.37]}, "list_of_orders": [{"order": "the ground state's order (spins opposed in none of the Sc2–Sc2 pairs at 3.26 Å and all at 6.97 Å)", "energy_meV_per_magnetic_atom": -5.6}, {"order": "parallel spins", "energy_meV_per_magnetic_atom": 0}, {"order": "spins opposed in half of the Sc2–Sc2 pairs at 3.26 Å and none at 6.97 Å (0.2 μB on Sc)", "energy_meV_per_magnetic_atom": 19.3}, {"order": "spins opposed in half of the Sc2–Sc2 pairs at 3.26 Å and all at 6.97 Å (0.2 μB on Sc)", "energy_meV_per_magnetic_atom": 28}]}, "ground_state": {"method": "r²SCAN", "program": "dft", "energy_above_hull_meV_per_atom": 19}, "notes_on_the_results": {"notes": ["By their coarse meshes of k-points, the list's energies can be several meV off.", "Spins are parallel out to 6.78 Å, and opposed in all of the Sc2–Sc2 pairs at 6.93 Å and in none at 7.52 Å. The spins form (001) layers 2.2 to 6.9 Å apart, two up and two down.", "This is the lowest state found from ten collinear starts. The list's distances and energies, per magnetic atom, are from rougher runs with fewer k-points, on the structure relaxed from parallel spins. With the two compared states relaxed and with the full k-points, this state lies 7.8 meV per magnetic atom below parallel spins. The list leaves out further states, from +29 up. The atoms that count as magnetic here are 2/3 of the Sc."]}}